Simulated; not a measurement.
{"formula": "YPd2Si2", "space_group": "I4/mmm", "property": "thermal expansion", "method": {"name": "the quasi-harmonic approximation to first order (Grüneisen's relation), by finite displacements in r²SCAN", "program": "The DFT code for the forces and stresses, with our own scripts for the phonons and their sums", "known_error": "In our test of r²SCAN on 24 metals, mostly elements, the mean coefficient near 300 K was typically 10% from the measured one, and nine in ten were within 27%, while along an axis r²SCAN and PBEsol differed by up to 7 × 10⁻⁶/K in seven metals, and by 17 in a layered one."}, "notes": ["The phonons are frozen waves at 2 special wavevectors, in supercells of up to 20 atoms, with the crystal pulled and pushed by up to 0.8%.", "The modes and the stiffness are kept as at 0 K, so above 300 K a real crystal's coefficient usually rises further than these do.", "The full quasi-harmonic approximation, which lets the crystal soften as it swells, is no surer than the first order. Here the full approximation takes each frequency as a straight line in the strain. In our test on seven cubic crystals, a fifth to a third of its rise over the first-order value came from that simplification.", "The middle third of the modes may mix unlike ones, so its mean frequency may be that of none of them.", "In our test, a finer set of wavevectors typically moved the Grüneisen parameter of a group of modes by under 0.1, but by up to 0.4, and its mean frequency by up to 6%.", "The listed modes are at the volume of 0 K, and their Grüneisen parameters are for pressure from all sides. A single mode's is less sure than a group's, above all at a low frequency.", "In a metal the axes are much less sure than their mean.", "Left out are defects, melting and other changes of phase, and any anharmonicity beyond the modes' shift with strain.", "A mean coefficient is over the directions, and at one temperature unless a range is named. The bulk moduli are Reuss's bound. Those at 0 and 300 K are the static lattice's at those temperatures' volumes, so they have only the softening that comes from swelling. The modes are grouped by frequency, and their Grüneisen parameters are weighted by heat capacity. Those, the thermal pressures and any compliances are at the volume of 0 K with zero-point motion, and the mean coefficient is the thermal pressure over three times the modulus there.", "Wavevectors q are in the reciprocal axes of the conventional cell."], "caution": "Some of these results are doubtful; see the notes after them.", "values": {"mean_linear_expansion_at_300_K_1e-6_per_K": 10.6, "expansion_by_axis_at_300_K_1e-6_per_K": {"a": 14.5, "b": 14.5, "c": 2.8}, "thermal_pressure_by_axis_at_300_K_MPa_per_K": {"a": 4.4, "b": 4.4, "c": 4.0}, "compliances_at_0_K_per_TPa": {"S11 + S12": 6.45, "S13": -3.42, "S33": 8.1}, "mean_linear_expansion_by_temperature_1e-6_per_K": {"100 K": 6.6, "200 K": 9.6, "300 K": 10.6, "400 K": 11.0, "500 K": 11.2, "700 K": 11.4, "1000 K": 11.4, "1300 K": null}, "mean_linear_expansion_from_300_to_1000_K_1e-6_per_K": 11.2, "fully_quasi_harmonic_expansion_at_300_K_1e-6_per_K": 11.2, "mean_gruneisen_parameter_at_300_K": 1.92, "mean_frequency_by_third_of_the_modes_cm-1": {"lowest": 103, "middle": 164, "highest": 321}, "gruneisen_parameter_by_third_of_the_modes": {"lowest": 1.7, "middle": 2.3, "highest": 1.8}, "part_of_mean_expansion_by_third_of_the_modes_1e-6_per_K": {"lowest": 3.4, "middle": 4.3, "highest": 2.9}, "thermal_pressure_at_300_K_MPa_per_K": 4.3, "zero_point_swelling_percent_of_volume": 0.49, "volume_at_300_K_Å3_per_atom": 17.16, "density_at_300_K_g_per_cm3": 6.93, "static_bulk_modulus_GPa": 139, "bulk_modulus_at_0_K_GPa": 136, "bulk_modulus_at_300_K_GPa": 133, "heat_capacity_at_constant_pressure_at_300_K_J_per_K_mol_atoms": 23.6, "specific_heat_at_300_K_J_per_g_K": 0.33, "electrons_part_of_heat_capacity_J_per_K_mol_atoms": 0.3, "calculated_wavevectors": [{"at": "q = (1/4, 0, 3/4)", "percent_of_zone": 50.0, "modes_as_cm-1_and_gruneisen_parameter": [[75, 1.7], [76, 0.8], [110, 1.6], [119, 2.0], [119, 2.3], [131, 2.9], [131, 2.2], [139, 2.9], [143, 2.2], [267, 1.77], [287, 1.66], [291, 1.5], [293, 1.82], [301, 1.75], [431, 2.3]]}, {"at": "q = (1/2, 1/4, 1/4)", "percent_of_zone": 50.0, "modes_as_cm-1_and_gruneisen_parameter": [[95, 1.2], [102, 1.4], [106, 2.1], [110, 2.1], [121, 2.1], [129, 2.2], [133, 2.1], [143, 2.1], [163, 2.6], [259, 2.04], [290, 1.83], [291, 1.71], [304, 1.64], [309, 1.41], [415, 2.43]]}]}, "structure": {"cell": {"a": 4.137, "c": 9.916}, "sites": [["Y", "2a", 0, 0, 0], ["Pd", "4d", 0, 0.5, 0.25], ["Si", "4e", 0, 0, 0.3828]], "relaxed_in": "r²SCAN", "starting_structure": "a calculated one from the Materials Project"}, "ground_state": {"method": "r²SCAN", "program": "dft", "energy_above_hull_meV_per_atom": 0, "magnetic_order": "none"}, "notes_on_the_results": {"notes": ["The wavevectors were chosen by the learned potentials PET-OMAD and PET-MAD, which give 11.4 and 12.0 × 10⁻⁶/K for the mean coefficient at 300 K, on structures that the potentials relaxed and DFT didn't. In our tests such a set typically missed a denser one's mean coefficient by 1%, and one time in ten by 4%, and an axis by three times as much.", "By 1300 K its length along an axis has changed by over 1.7%, beyond which this first-order theory isn't trusted. At face value, and if the crystal stays solid, its mean coefficient is 11.5 × 10⁻⁶/K at 1300 K, which isn't counted as a result.", "No mode at these wavevectors has a negative Grüneisen parameter.", "In DFT the crystal has no imaginary mode at the wavevectors that were calculated for these numbers, near the volume that zero-point motion gives it. The electrons are smeared by 0.25 eV, which can hide an instability that comes from states near the Fermi level. The crystal is stable throughout the zone in the learned potentials PET-OMAD, PET-MAD and PET-OMat, on structures that the potentials relaxed and DFT didn't.", "A separate calculation of its harmonic spectrum, by frozen waves, found no imaginary mode at its own wavevectors."]}, "run_times": {"this_property": ["The learned potential PET-OMAD, relaxation, and quasi-harmonic phonons in supercells (5-atom unit cell): 66 s on 4 vCPUs (AMD EPYC).", "The learned potential PET-MAD, relaxation, and quasi-harmonic phonons in supercells (5-atom unit cell): 85 s on 4 vCPUs (AMD EPYC).", "The learned potential PET-OMat, relaxation, and quasi-harmonic phonons in supercells (5-atom unit cell): 68 s on 4 vCPUs (AMD EPYC).", "r²SCAN single point, 12 runs (5 atoms, 1,125 k-points): 15 to 24 s each on 4 vCPUs (Intel Xeon), summing to 3.9 min.", "r²SCAN single point, 52 runs (20 atoms, 96 k-points): 14 to 66 s each on 16 vCPUs, summing to 28 min.", "Together these used 8.0 vCPU-hours."]}}